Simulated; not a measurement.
{"formula": "AgGaS2", "space_group": "I-42d", "property": "relaxed structure and ground state", "method": {"name": "vdW-DF3-opt2", "program": "VASP 6.6.1", "in_general": "The crystal is relaxed with density functional theory in VASP, a plane-wave PAW code, using vdW-DF3-opt2, a nonlocal van der Waals functional, with spin. DFT starts from a learned potential's guess (PET-MAD or PET-OMat) where that lies near the starting structure, and from the starting structure too where the guess goes far. A few collinear magnetic orders are tried wherever a moment survives, and the relaxation keeps the starting symmetry unless such an order lowers it. All this is at 0 K, for perfectly ordered crystals, without zero-point energy, spin–orbit coupling or a Hubbard U. VASP gives the energies, forces and stresses, and our own optimiser moves the atoms and the cell, with the stress corrected for the finite cutoff."}, "values": {"volume_Å3_per_atom": 21.55, "density_g_per_cm3": 4.66, "formation_energy_eV_per_atom": -0.525, "band_gap_eV": 0.88, "least_direct_gap_eV": 0.88, "magnetic_order": "none"}, "structure": {"cell": {"a": 5.741, "c": 10.463}, "sites": [["Ag", "4a", 0, 0, 0], ["Ga", "4b", 0, 0, 0.5], ["S", "8d", 0.2844, 0.25, 0.125]], "relaxed_in": "vdW-DF3-opt2", "starting_structure": "a measured one from the Crystallography Open Database", "before_relaxation": {"space_group": "I-42d", "cell": {"a": 5.743, "c": 10.26}, "sites": [["Ag", "4a", 0, 0, 0], ["Ga", "4b", 0, 0, 0.5], ["S", "8d", 0.28, 0.25, 0.125]]}}, "measured": ["Measured at an unlisted temperature: a = 5.743 Å and c = 10.260 Å (Hahn et al., Zeitschrift für anorganische und allgemeine Chemie, 1953; COD 1509348). The relaxed volume is 1.9% larger. In the measured cell, the relaxed fractional coordinates put every atom within 0.03 Å of its measured place."], "notes_on_the_results": {"notes": ["Relaxed AgGaS₂: space group I-42d, 8 atoms in the primitive cell, 21.55 Å³ per atom, 4.66 g/cm³", "Neighbours: Ag has 4 S at 2.54 Å [AgS₄ tetrahedron, angles 105 to 118°]. Ga has 4 S at 2.30 Å [GaS₄ tetrahedron]. S has 2 Ga at 2.30 Å (115° apart) and 2 Ag at 2.54 Å. The shortest Ag–Ag distance is 3.88 Å, Ag–Ga 3.88 Å and Ga–Ga 3.88 Å.", "Formation energy: −0.525 eV per atom, from fcc Ag (space group Fm-3m), α-Ga (space group Cmce) and orthorhombic S₈ (space group Fddd).", "Magnetism: no moments survive from a start with parallel spins.", "Band gap (vdW-DF3-opt2): 0.88 eV, direct, at Γ."]}, "run_times": {"this_calculation": ["VASP, vdW-DF3-opt2 single point, 3 runs (8 atoms): from 37 s (147 k-points) to 1.8 min (128 k-points) on 16 vCPUs, summing to 3.0 min.", "The learned potential PET-OMat, finite-difference Hessian to precondition DFT's relaxation (8 atoms): 12 s on 4 vCPUs (AMD EPYC).", "VASP, vdW-DF3-opt2 relaxation (8 atoms, 75 k-points, 3 steps): 2.6 min on 16 vCPUs (AMD EPYC).", "VASP, vdW-DF3-opt2 single point with band energies (8 atoms, 147 k-points, bands at 93 k-points): 2.3 min on 16 vCPUs (Intel Xeon).", "Together these used 2.1 vCPU-hours."]}}